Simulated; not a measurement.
{"formula": "ZrTiSi4", "space_group": "Amm2", "property": "orbital make-up of the electronic states", "method": {"name": "r²SCAN, with Löwdin's projections of the states", "program": "our DFT code", "known_error": "In our tests on 61 crystals, our DFT code and VASP agreed within 0.05 eV on a centre and 1 point on a share nine times in ten, but another choice of orbitals often changes a share by 10 to 60% of itself, and typically moves a centre by 0.1 eV, or by 0.3 for an early metal's d and 0.7 for a metal's p."}, "notes": ["Our DFT code projects the states on free atoms' orbitals, made orthogonal by Löwdin's method, and our own script averages over energy, so counts and shares are approximate.", "A shell's centre is the mean energy of the middle 80% of its filled states, over all its element's atoms, and its marks are the means around their 10% and 90% points. Its count includes its share of the bonds, so a formally empty shell has one too.", "Energies are from the Fermi level, and states are counted down to −17 eV. A shell may have gaps between its marks, so its centre is a mean and needn't be a level. Weight in a distant band can pull a mark far out, and the centre too.", "Densities of states are of both spins, and are converged to about 5%, except beside narrow peaks and in dips. Those at the Fermi level are averaged over about 0.1 eV, so beside a steep edge they take in its tail.", "The rest of the states lies in shells that aren't named, such as most elements' outer s, or in no orbital, as between the atoms. Most metals' empty p shells aren't projected on, so their neighbours' counts and shares take in part of that weight."], "values": {"filled_shells": {"Zr 4d": {"electrons_per_atom": 3.4, "centre_eV": -3.01, "lower_mark_eV": -7.5, "upper_mark_eV": -0.9}, "Ti 3d": {"electrons_per_atom": 3.2, "centre_eV": -2.55, "lower_mark_eV": -6.5, "upper_mark_eV": -0.7}, "Si 3p": {"electrons_per_atom": 2.8, "centre_eV": -4.3, "lower_mark_eV": -9.2, "upper_mark_eV": -1.7}}, "states_at_the_fermi_level_per_eV_per_atom": 0.19, "mean_states_per_eV_per_atom_in_ranges_from_the_fermi_level": {"−1.5 to 0 eV": 0.27, "−0.3 to 0 eV": 0.18, "0 to 0.3 eV": 0.27, "0 to 1.5 eV": 0.49}, "shares_at_the_fermi_level_percent": {"Ti 3d": 45, "Zr 4d": 26, "Si 3p": 22, "the rest": 7}, "states_at_the_fermi_level_per_eV_per_atom_of_its_element": {"Zr 4d": 0.3, "Ti 3d": 0.52, "Si 3p": 0.065}}, "structure": {"cell": {"a": 3.612, "b": 3.604, "c": 14.27}, "sites": [["Zr", "2a", 0, 0, 0], ["Ti", "2b", 0.5, 0, 0.21], ["Si", "2a", 0, 0, 0.3495], ["Si", "2a", 0, 0, 0.6705], ["Si", "2b", 0.5, 0, 0.5615], ["Si", "2b", 0.5, 0, 0.8494]], "relaxed_in": "r²SCAN", "starting_structure": "a calculated one from the Open Quantum Materials Database"}, "ground_state": {"method": "r²SCAN", "program": "our DFT code", "energy_above_hull_meV_per_atom": 11, "magnetic_order": "none"}, "notes_on_the_results": {"notes": ["Within 1.5 eV of the Fermi level the density of states, per eV and atom and averaged over about 0.1 eV, is highest (0.88) at +1.45 eV. Within 1.5 eV of the Fermi level it is lowest (0.17) at −0.10 eV."]}, "run_times": {"this_property": ["Our DFT code, r²SCAN single point with density of states (6 atoms, 10×10×10 k-mesh, 6,498-point k-mesh for the density of states): 27 s on 16 vCPUs (AMD EPYC)."]}}